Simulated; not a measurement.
{"formula": "Ba7SiO4(BO3)3Br", "space_group": "P6_3mc", "property": "elastic stiffness", "method": {"name": "r²SCAN, from the stresses under strains of about 1% with the atoms relaxed, at 0 K", "program": "dft", "known_error": "In our tests of r²SCAN on semiconductors and insulators without moments, the bulk modulus was typically 6% from the measured one (167 crystals), and the shear modulus 4%, mostly too high (57)."}, "notes": ["The constants are the independent ones, in Voigt's notation, with x along a and y in the plane of a and b.", "The first three moduli are a polycrystal's, as Hill's means of Reuss's and Voigt's bounds, and they give the sound speeds and the Debye temperature. The hydrostatic bulk modulus is a single crystal's, in the limit of zero pressure. The minimum conductivity is Cahill's estimate of what vibrations alone would carry in the same solid fully disordered, at high temperature, and isn't the crystal's.", "An elastically stable crystal can still have unstable vibrations.", "The remaining notes are on the crystal's structure and ground state.", "The gap in r²SCAN is typically 20 to 30% too narrow, by our tests."], "values": {"bulk_modulus_GPa": 70.7, "shear_modulus_GPa": 30.1, "young_modulus_GPa": 79.1, "poisson_ratio": 0.31, "elastically_stable": true, "elastic_constants_GPa": {"C11": 100, "C12": 50.5, "C13": 52.1, "C33": 132, "C44": 34.4}, "density_g_per_cm3": 5.3, "hydrostatic_bulk_modulus_GPa": 70.1, "bulk_modulus_bounds_GPa": [70.1, 71.3], "shear_modulus_bounds_GPa": [29.7, 30.5], "universal_anisotropy_index": 0.17, "bulk_over_shear_modulus": 2.35, "young_moduli_along_x_y_z_GPa": [68.2, 68.2, 95.9], "linear_compressibilities_along_x_y_z_per_TPa": [5.53, 5.53, 3.21], "longitudinal_sound_speed_km_per_s": 4.57, "transverse_sound_speed_km_per_s": 2.38, "mean_sound_speed_km_per_s": 2.67, "debye_temperature_K": 312, "minimum_lattice_thermal_conductivity_W_per_m_K": 0.8}, "structure": {"cell": {"a": 11.351, "c": 7.354}, "sites": [["Ba", "2b", "1/3", "2/3", 0], ["Ba", "6c", 0.1486, 0.8514, 0.3024], ["Ba", "6c", 0.4739, 0.5261, 0.6449], ["Si", "2b", "1/3", "2/3", 0.4097], ["B", "6c", 0.1853, 0.8147, 0.8497], ["O", "2b", "1/3", "2/3", 0.6313], ["O", "6c", 0.1653, 0.8347, 0.6716], ["O", "6c", 0.4102, 0.5898, 0.3261], ["O", "12d", 0.0934, 0.396, 0.9424], ["Br", "2a", 0, 0, 0.0201]], "relaxed_in": "r²SCAN", "starting_structure": "a measured one from the Crystallography Open Database"}, "ground_state": {"method": "r²SCAN", "program": "dft", "energy_above_hull_meV_per_atom": 4, "magnetic_order": "none"}, "run_times": {"this_property": ["r²SCAN relaxation in a fixed cell for the elastic constants, 5 runs (50 atoms, 36 k-points): from 39 s (5 steps) to 1.7 min (6 steps) on 16 vCPUs, summing to 5.2 min."]}}